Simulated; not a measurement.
{"title": "The residual resistivity of amorphous ZrAl", "composition, at.%": {"Zr": 50.0, "Al": 50.0}, "the perfect crystal": "ZrAl (CrB type), Cmcm (63)", "series": ["The residual resistivity of amorphous Zr–Al", "The residual resistivity of ZrAl (CrB type) as it loses its order", "The residual resistivity of amorphous aluminides"], "method": "The Kubo–Greenwood formula, summed by our own script on the levels and velocities of plane-wave PAW DFT in VASP 6.6.1, in r²SCAN, PBEsol and LDA, all on structures that PBEsol relaxed at 400 eV on 2×2×2 k-points. Each method has one self-consistent run on each cell, on 8 other inequivalent k-points, at 400 eV, with a Gaussian smearing of 0.1 eV and the PBE PAW datasets Al and Zr_sv. The runs have no spin, and no moments were tried. A periodic cell conducts perfectly by itself, so each one's conductivity, as a mean over directions, was summed with an added scattering rate η of 0.1 to 0.5 eV (a Lorentzian's half width), and fitted to 1/(ρ + aη) + cη. The result is the cells' mean ρ, and the extrapolation is our own. The atoms are at rest, so it leaves out phonons, as well as grain boundaries, surfaces, spin–orbit coupling and localisation beyond the cell.", "structures found by": "Three glasses of 140 atoms in a cube were quenched on the learned potential PET-MAD-XS, which has no spin, with every mass set to 40 u. Each random packing was held at 3200 K for 4 ps, cooled to 960 K at a fixed volume, in 20 ps, and then further at zero pressure. The learned potential PET-MAD relaxed its atoms, and PBEsol then relaxed those and its volume. That is a far faster quench than any real one, and a deposited film may be less dense, differently ordered, partly crystalline or of several phases.", "our tests": "We haven't tested the size of the glass's cell, or the speed of its quench.", "lab check": "This method missed its lab check on glasses. r²SCAN (or PBEsol, for one with moments) was off by a factor of 1.5 on average, where our limit for passing is 1.35, against the measured resistivities of 14 amorphous alloys of transition metals with Si, Al or N. It was too low for 12 of them, and sevenfold too low for the richest in Si. It also put two of Ti with Si in the wrong order, among three pairs that differ only in composition. All were of two elements, only one had N, and none had Cu, Ru, Rh, Ir, B, C, O or two transition metals.", "results": {"r²SCAN": {"the residual resistivity, in µΩ·cm": 192, "the same from each cell alone, µΩ·cm": [197, 188, 190], "the same from η of 0.2 to 0.6 eV, µΩ·cm": 192, "states at the Fermi level, per eV and atom": 0.7, "the perfect crystal's states there": 0.55, "energy over the perfect crystal, eV per atom": 0.209}, "PBEsol": {"the residual resistivity, in µΩ·cm": 181, "the same from each cell alone, µΩ·cm": [189, 177, 178], "the same from η of 0.2 to 0.6 eV, µΩ·cm": 182, "states at the Fermi level, per eV and atom": 0.77, "the perfect crystal's states there": 0.63, "energy over the perfect crystal, eV per atom": 0.187}, "LDA": {"the residual resistivity, in µΩ·cm": 179, "the same from each cell alone, µΩ·cm": [187, 175, 176], "the same from η of 0.2 to 0.6 eV, µΩ·cm": 179, "states at the Fermi level, per eV and atom": 0.78, "the perfect crystal's states there": 0.67, "energy over the perfect crystal, eV per atom": 0.182}}, "the methods' range, as % of their mean": 7, "each element's rough share of the states at the Fermi level within the atoms' spheres, in r²SCAN, %": {"Zr": 92, "Al": 8}, "the relaxed cells, in PBEsol": {"density, g/cm³": 5.05, "the perfect crystal's density, g/cm³": 5.11, "swelling over the perfect crystal with as many atoms, % by volume (unsure by 0.5 points or more)": 1.2, "shortest and typical distance from an atom of the first element to the nearest of the second, Å": {"Al–Al": [2.4, 2.62], "Al–Zr": [2.62, 2.8], "Zr–Zr": [2.66, 3.02]}}, "the first cell": {"vectors, Å": [[13.966, 0.0, 0.0], [0.0, 13.966, 0.0], [0.0, 0.0, 13.966]], "atoms, Å": [["Al", 5.95, 12.56, 0.19], ["Al", 3.24, 5.67, 5.57], ["Al", 11.79, 8.0, 8.42], ["Al", 3.45, 12.32, 6.95], ["Al", 8.1, 0.35, 5.51], ["Al", 3.41, 3.51, 1.51], ["Al", 3.64, 1.06, 11.66], ["Al", 7.53, 4.06, 8.65], ["Al", 10.46, 4.19, 11.09], ["Al", 5.78, 12.2, 8.48], ["Al", 7.92, 13.21, 9.91], ["Al", 3.59, 13.12, 13.61], ["Al", 1.3, 2.0, 2.84], ["Al", 2.29, 0.26, 4.78], ["Al", 12.57, 12.79, 1.7], ["Al", 2.61, 12.62, 11.34], ["Al", 11.21, 2.32, 4.27], ["Al", 1.04, 11.87, 5.46], ["Al", 10.68, 7.23, 1.63], ["Al", 4.02, 2.38, 7.34], ["Al", 5.5, 8.08, 0.72], ["Al", 13.04, 3.71, 3.15], ["Al", 1.31, 12.31, 8.93], ["Al", 8.55, 2.46, 3.71], ["Al", 8.38, 12.07, 1.03], ["Al", 12.81, 11.42, 4.01], ["Al", 12.75, 0.28, 12.64], ["Al", 4.73, 4.96, 7.67], ["Al", 12.19, 6.3, 10.68], ["Al", 12.0, 1.65, 10.31], ["Al", 2.2, 7.98, 11.99], ["Al", 10.77, 0.32, 5.67], ["Al", 8.68, 7.24, 4.83], ["Al", 0.77, 2.47, 5.5], ["Al", 8.15, 1.86, 0.85], ["Al", 2.49, 2.67, 9.62], ["Al", 10.33, 13.83, 11.2], ["Al", 3.07, 8.39, 5.43], ["Al", 12.49, 4.64, 12.72], ["Al", 1.0, 4.79, 4.52], ["Al", 8.3, 12.02, 3.7], ["Al", 10.58, 11.29, 2.4], ["Al", 8.47, 9.72, 2.25], ["Al", 11.82, 5.0, 1.16], ["Al", 2.98, 11.36, 1.49], ["Al", 3.65, 8.55, 9.81], ["Al", 3.1, 7.14, 7.74], ["Al", 10.47, 2.84, 1.85], ["Al", 1.21, 9.65, 13.88], ["Al", 7.52, 8.12, 7.49], ["Al", 5.62, 4.4, 0.27], ["Al", 13.08, 5.71, 8.21], ["Al", 3.71, 11.08, 9.55], ["Al", 8.59, 8.23, 11.52], ["Al", 8.3, 5.49, 6.65], ["Al", 13.38, 10.1, 8.86], ["Al", 5.2, 5.28, 11.9], ["Al", 7.57, 4.93, 3.93], ["Al", 12.77, 10.55, 12.89], ["Al", 0.8, 7.46, 1.32], ["Al", 7.24, 6.56, 13.23], ["Al", 11.2, 3.93, 8.57], ["Al", 5.12, 7.9, 12.0], ["Al", 0.03, 2.6, 12.62], ["Al", 0.92, 5.66, 12.15], ["Al", 10.94, 10.97, 8.49], ["Al", 6.42, 1.2, 10.99], ["Al", 9.91, 9.06, 6.59], ["Al", 3.18, 8.84, 1.57], ["Al", 9.24, 9.06, 9.22], ["Zr", 8.17, 11.16, 7.71], ["Zr", 12.92, 1.54, 1.24], ["Zr", 1.54, 0.72, 7.46], ["Zr", 3.89, 0.19, 9.11], ["Zr", 1.1, 9.38, 3.7], ["Zr", 6.77, 0.03, 2.62], ["Zr", 12.84, 9.72, 1.65], ["Zr", 5.82, 10.74, 2.22], ["Zr", 3.49, 3.06, 4.52], ["Zr", 6.17, 6.63, 9.55], ["Zr", 11.11, 6.49, 6.24], ["Zr", 10.36, 5.13, 3.75], ["Zr", 9.47, 2.86, 6.65], ["Zr", 9.47, 6.2, 9.32], ["Zr", 12.57, 1.69, 7.47], ["Zr", 12.63, 12.34, 10.51], ["Zr", 12.86, 12.63, 7.15], ["Zr", 13.06, 6.68, 3.42], ["Zr", 8.1, 13.86, 12.83], ["Zr", 10.36, 11.59, 5.52], ["Zr", 12.82, 9.53, 6.1], ["Zr", 5.06, 9.61, 7.19], ["Zr", 10.24, 9.41, 13.93], ["Zr", 6.79, 1.02, 8.02], ["Zr", 12.88, 7.55, 13.3], ["Zr", 2.56, 6.58, 3.12], ["Zr", 1.04, 10.32, 11.05], ["Zr", 0.76, 12.44, 13.6], ["Zr", 7.11, 9.98, 13.28], ["Zr", 10.08, 6.28, 12.91], ["Zr", 6.44, 9.76, 10.16], ["Zr", 5.12, 8.45, 3.56], ["Zr", 7.77, 7.2, 2.16], ["Zr", 5.9, 2.71, 2.66], ["Zr", 6.38, 3.26, 5.86], ["Zr", 12.55, 4.19, 5.96], ["Zr", 0.51, 7.1, 6.21], ["Zr", 5.84, 6.72, 5.6], ["Zr", 0.69, 7.55, 9.58], ["Zr", 9.1, 2.09, 9.91], ["Zr", 10.8, 8.82, 3.92], ["Zr", 5.14, 5.53, 2.82], ["Zr", 10.82, 12.47, 13.61], ["Zr", 11.5, 9.04, 10.97], ["Zr", 7.47, 9.67, 4.98], ["Zr", 10.48, 2.19, 13.08], ["Zr", 10.12, 13.73, 8.28], ["Zr", 3.91, 10.31, 12.9], ["Zr", 0.78, 4.47, 0.92], ["Zr", 6.17, 12.15, 5.65], ["Zr", 0.8, 0.69, 10.56], ["Zr", 5.0, 0.57, 5.42], ["Zr", 1.66, 4.38, 7.46], ["Zr", 13.96, 3.84, 10.04], ["Zr", 8.44, 4.63, 1.12], ["Zr", 1.08, 12.93, 2.65], ["Zr", 5.18, 3.33, 9.9], ["Zr", 2.9, 3.6, 12.51], ["Zr", 7.72, 3.74, 12.13], ["Zr", 3.61, 11.26, 4.34], ["Zr", 3.23, 6.29, 0.03], ["Zr", 3.89, 0.2, 2.38], ["Zr", 5.56, 12.53, 11.37], ["Zr", 13.28, 0.28, 4.48], ["Zr", 1.98, 1.32, 0.14], ["Zr", 9.31, 11.15, 11.11], ["Zr", 1.82, 9.86, 7.44], ["Zr", 5.4, 1.46, 13.78], ["Zr", 10.04, 0.11, 2.6], ["Zr", 2.99, 5.55, 10.2]]}, "run_times": ["melting and quenching, on the learned potential PET-MAD-XS, 3 runs (140 atoms): 682 to 1,120 s each on 4 vCPUs (AMD EPYC, Intel Xeon).", "relaxations with the learned potential PET-MAD, and not DFT, 4 runs (140 to 192 atoms): 34 to 51 s each on 4 vCPUs (AMD EPYC, Intel Xeon).", "PBEsol relaxation, in VASP, 6 runs (140 to 192 atoms): 196 to 3,021 s each on 32 vCPUs (AMD EPYC, Intel Xeon).", "r²SCAN single point with optical matrix elements, in VASP, 6 runs (140 to 192 atoms): 1,646 to 5,322 s each on 32 vCPUs (AMD EPYC, Intel Xeon).", "PBEsol single point with optical matrix elements, in VASP, 6 runs (140 to 192 atoms): 768 to 2,794 s each on 32 vCPUs (AMD EPYC).", "LDA single point with optical matrix elements, in VASP, 6 runs (140 to 192 atoms): 1,174 to 2,059 s each on 32 vCPUs (AMD EPYC, Intel Xeon)."]}